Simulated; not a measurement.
{"formula": "Ba4PtCuZn2", "space_group": "P-6m2", "property": "surface energy and work function", "of": {"face": "(0 0 0 1)", "terminations": ["Ba, with CuZn at 2.11 Å beneath it as cut", "Ba, with PtZn at 2.09 Å beneath it as cut"]}, "method": {"name": "r²SCAN+rVV10 on a slab", "program": "dft", "known_error": "In our r²SCAN tests on four faces of Fe and Ni, work functions were 0.25 to 1.0 eV too low, and Fe's mean surface energy matched measurement; other magnets' are untested."}, "notes": ["The slab was started in the crystal's magnetic order, and no other was tried at the face.", "The surface stress is rough: in our test on one face of a metal, it went from 0.8 to 1.9 N/m with the mesh and the thickness.", "Layers, chains or molecules can stay where the learned potential left them, with forces under the limit, so the outer atoms' moves are unsure.", "The cut breaks no bond between nearest neighbours.", "The slab's two sides differ, so its energy and stress are their means, and any pair of numbers is in the order of the terminations.", "The slab is bare and stoichiometric. A learned potential (PET-OMat) chose its cut and starting positions, from which r²SCAN+rVV10 relaxed it, with its middle held. A reconstruction may have been missed, and no other thickness was tried.", "The values leave out spin–orbit coupling."], "caution": "The crystal's structure or ground state is in some doubt; see the notes after the results.", "structure": {"cell": {"a": 4.507, "c": 16.619}, "sites": [["Ba", "2g", 0, 0, 0.3731], ["Ba", "2h", "1/3", "2/3", 0.126], ["Pt", "1e", "2/3", "1/3", 0], ["Cu", "1f", "2/3", "1/3", 0.5], ["Zn", "1a", 0, 0, 0], ["Zn", "1d", "1/3", "2/3", 0.5]], "relaxed_in": "r²SCAN+rVV10", "starting_structure": "a calculated one from the Open Quantum Materials Database", "slab": {"atoms": 8, "thickness_A": 16.6, "surface_cell": {"a": 4.51, "b": 4.51, "gamma": 120.0}}}, "values": {"mean_surface_energy_J_per_m2": 0.27, "cleavage_energy_meV_per_A2": 34.1, "work_function_eV": [2.62, 2.58], "mean_tensile_surface_stress_averaged_over_directions_N_per_m": 0.0, "outer_atoms_move_out_from_slab_middle_A": [{"Ba": -0.01}, {"Ba": -0.04}]}, "ground_state": {"method": "r²SCAN+rVV10", "program": "dft", "energy_above_hull_meV_per_atom": 22, "magnetic_order": "ferromagnetic", "kind_of_order_is_decided_in_this_method": false}, "notes_on_the_results": {"notes": ["The remaining notes are on the crystal's structure and ground state.", "The magnetic order is undecided, since a rougher run with opposed spins, which are slight within the atomic spheres, ended near or below parallel spins and wasn't followed up. DFT often gives a metal weak moments that the real one lacks, so this one's may not be real."]}, "run_times": {"this_property": ["The learned potential PET-OMat, first guess at the structure, which DFT may not use (8 atoms): 9 s on 4 vCPUs (Intel Xeon).", "The learned potential PET-OMat, screening and relaxations of candidate slabs (at most 96 atoms, 14 faces): 1.9 min on 16 vCPUs (Intel Xeon).", "r²SCAN+rVV10 relaxation in a fixed cell (8 atoms, 64 k-points, spin-polarised, cell with vacuum, 4 steps): 68 s on 16 vCPUs (Intel Xeon).", "r²SCAN+rVV10 single point, 2 runs (8 atoms, spin-polarised): 59 s (144 k-points, cell with vacuum) and 86 s (576 k-points) on 16 vCPUs (Intel Xeon).", "Together these used 89 vCPU-minutes."]}}